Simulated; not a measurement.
{"formula": "KPbFeOF6", "space_group": "P2_1/m", "property": "electric field gradients and quadrupole couplings", "method": {"name": "r²SCAN+U (U = 2.5 eV on Fe)", "program": "dft", "known_error": "In our tests on 74 crystals, none a known magnet or with a U, 83 quadrupole couplings lay typically 10% from the measured ones, but small ones can be far off, and in four salts with nearly degenerate d orbitals Fe's Mössbauer splittings were mostly 1.6 to 3 times too large."}, "notes": ["The gradients are for atoms at rest. Vzz is the tensor's principal value of largest size. A coupling is the size of eQVzz/h, for the isotope's tabulated quadrupole moment Q (Stone, IAEA, INDC(NDS)-0833, 2021). A site's number counts its element's sites in the structure's order.", "Spin–orbit coupling is left out, which can move the gradients at and beside Pb. In our tests it moved some heavy elements' by next to nothing, and Bi's in Bi₂Se₃ by over half.", "We haven't compared a gradient at Pb1 and Pb2 with measurement, so the known error doesn't cover it.", "The gradients are those of the magnetic state, whose order, uneven filling of the orbitals or slight distortion can give a site a gradient or an asymmetry that the structure's symmetry forbids. Where it makes a site's atoms differ, the largest is given. An NQR line leaves out the hyperfine field of that order, which would split it.", "The remaining notes are on the crystal's structure and ground state.", "In our tests on five chlorides and bromides, the gap in r²SCAN with a U was up to 1.5 eV too narrow. We have tested no fluoride, whose gap may be several eV too narrow.", "r²SCAN+U can choose the wrong magnetic order, or give one to a crystal that really has none."], "caution": "The crystal's structure or ground state is in some doubt; see the notes after the results.", "values": {"sites": {"K1": {"Vzz_1e21_V_per_m2": 0.155, "asymmetry": 0.61, "Vzz_axis": "along a", "isotope": "39K", "quadrupole_coupling_size_MHz": 0.226, "highest_NQR_line_MHz": 0.12}, "K2": {"Vzz_1e21_V_per_m2": 0.167, "asymmetry": 0.54, "Vzz_axis": "along c", "isotope": "39K", "quadrupole_coupling_size_MHz": 0.243, "highest_NQR_line_MHz": 0.127}, "Pb1": {"Vzz_1e21_V_per_m2": -4.52, "asymmetry": 0.07}, "Pb2": {"Vzz_1e21_V_per_m2": -4.42, "asymmetry": 0.01}, "Fe1": {"Vzz_1e21_V_per_m2": -1.83, "asymmetry": 0.08}, "Fe2": {"Vzz_1e21_V_per_m2": -1.81, "asymmetry": 0.08}, "O1": {"Vzz_1e21_V_per_m2": 14.3, "asymmetry": 0.02, "isotope": "17O", "quadrupole_coupling_size_MHz": 8.87, "highest_NQR_line_MHz": 2.66}, "O2": {"Vzz_1e21_V_per_m2": 14.3, "asymmetry": 0.02, "isotope": "17O", "quadrupole_coupling_size_MHz": 8.86, "highest_NQR_line_MHz": 2.66}, "F1": {"Vzz_1e21_V_per_m2": 8.16, "asymmetry": 0.02}, "F2": {"Vzz_1e21_V_per_m2": 9.01, "asymmetry": 0.0}, "F3": {"Vzz_1e21_V_per_m2": 8.11, "asymmetry": 0.02}, "F4": {"Vzz_1e21_V_per_m2": 8.94, "asymmetry": 0.0}, "F5": {"Vzz_1e21_V_per_m2": 8.38, "asymmetry": 0.06}, "F6": {"Vzz_1e21_V_per_m2": 8.41, "asymmetry": 0.05}, "F7": {"Vzz_1e21_V_per_m2": 8.36, "asymmetry": 0.05}, "F8": {"Vzz_1e21_V_per_m2": 8.38, "asymmetry": 0.06}}}, "structure": {"cell": {"a": 10.727, "b": 6.029, "c": 10.748, "beta": 111.66}, "sites": [["K", "2e", 0.1249, 0.25, 0.1243], ["K", "2e", 0.6251, 0.25, 0.6256], ["Pb", "2e", 0.2343, 0.25, 0.5145], ["Pb", "2e", 0.7334, 0.25, 0.0161], ["Fe", "2e", 0.4841, 0.25, 0.2659], ["Fe", "2e", 0.9842, 0.25, 0.7672], ["O", "2e", 0.8417, 0.25, 0.4097], ["O", "2e", 0.909, 0.25, 0.3414], ["F", "2e", 0.0899, 0.25, 0.6613], ["F", "2e", 0.371, 0.25, 0.3779], ["F", "2e", 0.5906, 0.25, 0.161], ["F", "2e", 0.8718, 0.25, 0.8799], ["F", "4f", 0.091, 0.0228, 0.8896], ["F", "4f", 0.1389, 0.5218, 0.3379], ["F", "4f", 0.3623, 0.0219, 0.1593], ["F", "4f", 0.411, 0.5205, 0.6119]], "relaxed_in": "r²SCAN+U (U = 2.5 eV on Fe)", "starting_structure": "a calculated one from the Alexandria database"}, "ground_state": {"method": "r²SCAN+U", "program": "dft", "energy_above_hull_meV_per_atom": 0, "magnetic_order": "antiferromagnetic", "kind_of_order_is_decided_in_this_method": false}, "notes_on_the_results": {"notes": ["The remaining notes are on the crystal's structure and ground state.", "The crystal's relaxation began in space group P-1 with 20 atoms in the primitive cell, and didn't keep that symmetry.", "The crystal holds O₂ or O₃ units that are hardly reduced. They gain from oxygen's fitted energy without having reacted, so it looks more stable than it is.", "The magnetic order is undecided, since the lowest states are too close to rank with confidence."]}, "run_times": {"this_property": ["r²SCAN+U single point with electric field gradients (40 atoms, 54 k-points, spin-polarised): 2.7 min on 16 vCPUs (Intel Xeon)."]}}